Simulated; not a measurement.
{"formula": "Lu", "space_group": "P6_3/mmc", "property": "the elastic constants, and the bulk, shear and Young's moduli", "method": {"name": "small strains, starting from the crystal as relaxed in BLYP", "program": "our DFT code", "run_in": "BLYP", "as_run": ["Our DFT code strained the relaxed crystal, in BLYP."], "in_general": "The cell is strained slightly along each independent direction, its atoms are relaxed, and the elastic constants are read from the stresses, in the ground state's own method and magnetic order. The moduli are Hill's means for a dense polycrystal at 0 K. They say how a perfect crystal gives at first, and nothing of when it yields or breaks. Our DFT code, VASP or ABINIT gives the forces and stresses, and our own scripts fit the constants to them. Outside our DFT code they also relax the atoms, and they correct VASP's stress for its cutoff."}, "notes": ["Our DFT code strained the relaxed crystal, in BLYP."], "values": {"bulk_modulus_in_GPa": 45, "shear_modulus_in_GPa": 30, "Young's_modulus_in_GPa": 73}, "structure": {"cell": {"a": 3.539, "c": 5.49}, "sites": [["Lu", "2c", "1/3", "2/3", 0.25]], "relaxed_in": "BLYP", "starting_structure": "a measured one from the Crystallography Open Database"}, "notes_on_the_results": {"notes": ["Elastic constants in GPa (atoms relaxed under strains of about 2%, x along a and y in the plane of a and b): C₁₁ = 85.4, C₁₂ = 27.2, C₁₃ = 23.2, C₃₃ = 89.2, C₄₄ = 28.9.", "A polycrystal, by Hill's mean: bulk modulus 45.2 GPa, shear modulus 29.7 GPa, Young's modulus 73.2 GPa, Poisson's ratio 0.23."]}, "run_times": {"this_calculation": ["Our DFT code, BLYP relaxation in a fixed cell for the elastic constants, 2 runs (2 atoms, 7,935 k-points, 1 step): 7 to 14 s each on 4 vCPUs (AMD EPYC).", "Our DFT code, BLYP relaxation in a fixed cell for the elastic constants, 2 runs (2 atoms, 7,935 k-points, 3 steps): 23 to 30 s each on 16 vCPUs (AMD EPYC).", "Together these used 16 vCPU-minutes."]}}